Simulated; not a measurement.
{"formula": "AcZnAl3", "space_group": "I4mm", "property": "electric field gradients and quadrupole couplings", "method": {"name": "r²SCAN", "program": "dft", "known_error": "In our tests on 74 crystals, 83 quadrupole couplings of various elements lay typically 10% from the measured ones, and within 25% four times in five, though small ones can be far off."}, "notes": ["The gradients are for atoms at rest. Vzz is the tensor's principal value of largest size. A coupling is the size of eQVzz/h, for the isotope's tabulated quadrupole moment Q (Stone, IAEA, INDC(NDS)-0833, 2021). A site's number counts its element's sites in the structure's order.", "We haven't compared a gradient at Ac with measurement, so the known error doesn't cover it.", "The values leave out spin–orbit coupling."], "caution": "Some of these results are doubtful; see the notes after them.", "structure": {"cell": {"a": 4.425, "c": 11.014}, "sites": [["Ac", "2a", 0, 0, 0], ["Zn", "2a", 0, 0, 0.3819], ["Al", "2a", 0, 0, 0.6146], ["Al", "4b", 0, 0.5, 0.2538]], "relaxed_in": "r²SCAN", "starting_structure": "a guess, made by putting other elements into another crystal's structure, and relaxing or resizing it with learned potentials"}, "values": {"sites": {"Ac": {"Vzz_1e21_V_per_m2": 9.94, "asymmetry": 0.0}, "Zn": {"Vzz_1e21_V_per_m2": null}, "Al1": {"Vzz_1e21_V_per_m2": -0.28, "asymmetry": 0.0, "Vzz_axis": "along c (towards a neighbouring Zn)", "isotope": "27Al", "quadrupole_coupling_size_MHz": 0.986, "highest_NQR_line_MHz": 0.296}, "Al2": {"Vzz_1e21_V_per_m2": -2.12, "asymmetry": 0.1, "Vzz_axis": "along c", "isotope": "27Al", "quadrupole_coupling_size_MHz": 7.52, "highest_NQR_line_MHz": 2.25}}}, "ground_state": {"method": "r²SCAN", "program": "dft", "energy_above_hull_meV_per_atom": 0, "magnetic_order": "none"}, "notes_on_the_results": {"notes": ["In 10²¹ V/m², Vzz comes out as +0.02 (asymmetry 0.00) at Zn. That isn't given as a value, since it changes much with the k-points.", "At Al1, a coarser mesh of k-points changes the gradient by 8%.", "By Löwdin's projections, Al1's p orbital along the axis of Vzz holds 0.85 electrons, and the two across it 0.75 each on average; Al2's p orbital along the axis of Vzz holds 0.88 electrons, and the two across it 0.72 each on average. These counts move charge from anions to cations, so they compare only between sites with like neighbours, and to about 0.03 electron. In our tests an imbalance of under 0.2 electron followed the gradient poorly.", "At Ac, a coarser mesh of k-points may change the gradient by up to a quarter, or by 0.04 × 10²¹ V/m² where it is small."]}, "run_times": {"this_property": ["r²SCAN single point with electric field gradients, 2 runs (5 atoms): 37 s (1,600 k-points) and 62 s (4,000 k-points) on 4 vCPUs (Intel Xeon).", "r²SCAN single point (5 atoms, 864 k-points): 36 s on 4 vCPUs (Intel Xeon).", "Together these used 9.0 vCPU-minutes."]}}